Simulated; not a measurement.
{"material": "amorphous SiO₂/largely crystalline HfO₂ with an oxide layer of 75% Gd and 25% B", "family": "dipole layers between amorphous silica and largely crystalline hafnia", "design": {"dopant": "B", "codopant": "Gd", "share": 75}, "added_cations_1e14_per_cm2": {"B": 1.81, "Gd": 5.44}, "method": "Learned potentials made this structure. NEP89 quenched the two films, and PET-MAD relaxed them, and then, with every mass set to 25 u, melted the middle of the stack at 5000 K, held it at 3200 K for 4.5 ps, cooled it to 1400 K in 9 ps and then to 100 K, and relaxed it. r²SCAN in VASP at 420 eV (PAW, Γ point, dipole correction) then relaxed it for up to 12 steps, towards 0.12 eV/Å. Atoms tagged 0 stayed where the potentials put them, and those tagged 2 moved as one body. A threshold shift is the vacuum step of a blank, which is the same stack with a layer of HfO₂, less this stack's. The learned potential is poor for open 4f shells, so it melted Y in place of Gd, and only the DFT relaxation tells the two apart. There Gd is trivalent, with its 4f electrons held in the core, so their levels are left out of the gap. Our DFT code has no PAW file of Eu, Gd or Yb with 4f in the core, so VASP calculated these cells. The undoped ones are our DFT code's.", "check_against_measurements": "This method missed its check: for six elements, differences between mean shifts were 0.32 V off, where 0.25 was allowed and predicting no change gives 0.44. That supports a large change's direction, and not its size. The other quantities are unchecked. No measured shift was compared for B. Measured with Gd alone, in other stacks: about −0.35 V from a cap of unknown dose, though +0.11 V without the gate's silicon overlayer (Caraveo-Frescas et al., Applied Physics Letters, 2012).", "limits": "There is no silicon channel, gate metal or fixed charge, and the layer was put at the interface by hand. The potentials have no explicit long-range electrostatics. PET-MAD's energies favour large dipoles more than r²SCAN's do, so it probably exaggerates differences between layers. The slab's free faces can set its gap. The melt's height is fixed by an assumed volume for each oxide, which the added thickness mostly repeats.", "note": "This is one small glass. Its step scatters from glass to glass by 0.6 to 1.2 V, depending on the layer, so only the mean of many is a prediction. A state's shares are of its weight inside VASP's PAW spheres, and another division would give other shares.", "zero_of_the_shifts": "The blank only adds HfO₂ to HfO₂, which should shift nothing, yet its vacuum step lies 0.26 ± 0.05 V from that of the stack with no layer, for an unknown cause. So the zero of these shifts is unsure by about that much, and those from the blank were mostly more negative than the measured ones.", "threshold_shift_of_all_cells_V": {"mean": -0.361, "standard_error": 0.087, "cells": 128, "mean_from_the_stack_with_no_layer": -0.096}, "r2SCAN": {"vacuum_step_hafnia_less_silica_eV": -1.019, "slab_gap_eV": 4.554, "highest_filled_state_shares": {"Si": 0.0, "O": 0.94, "Hf": 0.05, "Gd": 0.01, "B": 0.0}, "lowest_empty_state_shares": {"Si": 0.0, "O": 0.14, "Hf": 0.85, "Gd": 0.0, "B": 0.0}, "threshold_shift_V": -0.586, "largest_force_left_eV_per_angstrom": 1.158, "dopants": {"B": {"effective_coordination_number": 2.55, "oxygen_bond_angstrom": 1.354, "share_of_its_oxygens_on_Si": 0.0, "share_of_its_oxygens_on_Hf": 0.6}, "Gd": {"effective_coordination_number": 5.74, "oxygen_bond_angstrom": 2.305, "share_of_its_oxygens_on_Si": 0.31, "share_of_its_oxygens_on_Hf": 0.58}}, "Si_O_Si_bridges": 43, "oxygens_on_one_Si": 9, "O_O_bonds": 0}, "structure_from_the_learned_potentials": {"cell_angstrom": [10.5, 10.5, 29.0], "elements": "Si Si O O Si O O Si O Si Si Si O O O O Si Si O O O O Si O O O O O Si O Si O O O O O Si O Si O Si O O O O O O O O O Si O Si Si Si Si O Si O O O O O Si Si O O O O O O Si O Hf O Hf O O O O O O O O O Hf O Hf Hf O O O O O O Hf Hf O Hf Hf O O O O O O Hf Hf O Hf Hf Hf O O Hf O Hf O O Hf O Hf O O Hf Hf O Hf O O O O O O Hf O O O O Hf O Hf O O O O O Gd O O Gd B O O O O Gd B Gd O Gd O O Gd", "tags": "01100001000110100010110101011010010101101011100000010111000111101101010122212111112121121221121211112112222111212221222222221211222111221122111111111111111111111111", "positions_angstrom": [[4.136, 7.156, 6.293], [6.14, 2.61, 12.057], [7.584, 2.691, 11.223], [8.192, 3.64, 8.611], [0.783, 10.255, 5.944], [3.46, 0.611, 8.977], [5.888, 6.121, 8.511], [3.745, 6.706, 11.552], [10.328, 5.417, 7.889], [1.398, 2.364, 6.438], [1.23, 7.497, 5.864], [4.755, 7.671, 14.314], [7.486, 7.48, 19.975], [1.045, 3.868, 6.014], [2.774, 2.687, 10.326], [9.166, 0.664, 8.81], [3.33, 0.616, 7.369], [4.938, 7.411, 8.908], [5.759, 1.119, 12.754], [4.761, 0.127, 6.83], [5.886, 0.752, 15.533], [7.366, 6.519, 13.047], [5.347, 4.935, 7.489], [2.829, 10.471, 11.481], [4.253, 4.158, 8.398], [9.854, 7.016, 11.984], [7.31, 9.97, 7.046], [9.013, 4.939, 10.795], [9.703, 8.333, 10.859], [4.71, 5.647, 6.173], [8.573, 3.49, 10.206], [0.608, 2.029, 7.819], [0.932, 1.259, 5.309], [1.061, 0.755, 9.954], [3.703, 7.352, 7.851], [3.547, 5.195, 10.906], [5.804, 9.42, 7.114], [1.476, 9.398, 13.563], [8.412, 7.66, 12.891], [8.168, 1.87, 6.664], [10.443, 1.562, 9.2], [9.794, 10.191, 6.541], [5.187, 3.072, 10.794], [6.06, 3.635, 13.265], [0.836, 6.12, 10.058], [0.265, 6.257, 5.42], [1.03, 7.616, 7.493], [5.348, 8.243, 6.046], [2.071, 10.156, 6.963], [5.714, 8.797, 8.618], [7.937, 3.423, 7.037], [9.993, 2.714, 10.206], [8.584, 0.428, 7.288], [2.601, 1.045, 10.264], [3.952, 3.822, 10.065], [10.431, 5.547, 11.324], [6.418, 3.913, 6.861], [10.377, 4.962, 6.327], [2.784, 7.264, 5.436], [4.673, 7.452, 10.47], [8.852, 8.369, 14.261], [8.329, 8.751, 11.625], [2.616, 3.902, 15.333], [0.256, 6.779, 8.658], [1.864, 9.226, 12.036], [0.486, 9.206, 11.138], [2.973, 2.084, 6.74], [9.634, 7.808, 9.322], [0.846, 8.879, 5.093], [0.707, 4.75, 12.436], [8.918, 4.305, 6.082], [5.206, 0.283, 14.097], [3.644, 0.398, 23.843], [10.264, 7.395, 22.379], [6.13, 2.146, 22.079], [8.514, 5.615, 19.829], [6.128, 5.645, 22.086], [4.615, 5.875, 18.197], [2.019, 5.734, 18.015], [7.508, 3.827, 19.99], [7.571, 0.306, 19.548], [8.707, 6.191, 16.074], [0.879, 9.144, 22.087], [5.338, 4.049, 16.373], [0.877, 5.646, 22.092], [9.142, 8.174, 16.221], [10.259, 2.181, 18.275], [2.351, 2.146, 23.471], [0.84, 7.45, 18.536], [8.893, 3.894, 23.848], [8.854, 2.151, 21.883], [4.809, 7.408, 20.22], [10.031, 0.381, 20.215], [3.606, 2.153, 21.887], [7.127, 5.612, 18.253], [10.264, 3.896, 22.376], [3.598, 2.078, 19.814], [0.557, 7.724, 16.42], [0.572, 4.12, 18.381], [8.649, 2.119, 19.66], [6.129, 9.145, 22.084], [10.075, 7.513, 20.264], [10.025, 3.937, 20.176], [3.605, 9.144, 21.89], [3.642, 3.895, 23.845], [8.851, 5.644, 21.891], [2.35, 5.644, 23.476], [3.515, 9.176, 19.704], [3.372, 7.75, 15.197], [8.705, 9.162, 19.796], [2.35, 9.144, 23.474], [0.823, 0.367, 18.355], [8.893, 0.398, 23.838], [8.891, 7.395, 23.849], [7.599, 9.144, 23.472], [9.023, 4.383, 14.632], [10.267, 0.396, 22.37], [6.452, 3.894, 23.897], [3.601, 5.644, 21.889], [7.601, 2.146, 23.468], [3.641, 7.394, 23.844], [5.017, 0.396, 22.373], [6.454, 0.397, 23.897], [1.201, 3.894, 23.903], [3.35, 5.632, 19.727], [7.599, 5.644, 23.474], [4.895, 9.079, 18.203], [6.065, 3.842, 18.333], [1.204, 0.396, 23.897], [1.201, 7.397, 23.907], [6.451, 7.396, 23.9], [1.987, 0.986, 16.806], [2.246, 0.576, 19.725], [4.72, 0.367, 20.273], [5.013, 3.895, 22.372], [8.853, 9.142, 21.889], [4.781, 3.913, 20.114], [2.311, 7.38, 19.977], [0.879, 2.147, 22.084], [5.014, 7.393, 22.373], [4.655, 2.047, 18.092], [6.08, 7.394, 18.524], [9.962, 5.814, 18.464], [2.291, 3.689, 19.448], [3.635, 0.571, 14.473], [5.352, 9.134, 13.895], [4.462, 6.687, 13.015], [3.826, 2.189, 15.976], [9.964, 10.292, 15.891], [0.014, 4.466, 16.372], [3.641, 5.647, 16.218], [9.406, 5.048, 15.77], [2.088, 9.107, 18.138], [7.368, 2.34, 17.982], [10.412, 1.635, 14.24], [9.999, 9.169, 18.231], [2.082, 9.459, 15.565], [10.14, 0.707, 15.027], [6.868, 5.056, 14.57], [7.514, 8.659, 17.53], [0.675, 3.704, 14.288], [5.59, 6.728, 15.353], [2.492, 7.729, 11.74], [6.285, 0.335, 17.713]]}, "structure_after_r2SCAN": {"cell_angstrom": [10.5, 10.5, 29.0], "elements": "Si Si O O Si O O Si O Si Si Si O O O O Si Si O O O O Si O O O O O Si O Si O O O O O Si O Si O Si O O O O O O O O O Si O Si Si Si Si O Si O O O O O Si Si O O O O O O Si O Hf O Hf O O O O O O O O O Hf O Hf Hf O O O O O O Hf Hf O Hf Hf O O O O O O Hf Hf O Hf Hf Hf O O Hf O Hf O O Hf O Hf O O Hf Hf O Hf O O O O O O Hf O O O O Hf O Hf O O O O O Gd O O Gd B O O O O Gd B Gd O Gd O O Gd", "tags": "01100001000110100010110101011010010101101011100000010111000111101101010122212111112121121221121211112112222111212221222222221211222111221122111111111111111111111111", "positions_angstrom": [[4.136, 7.156, 6.293], [6.239, 2.684, 11.856], [7.729, 2.952, 11.253], [8.192, 3.64, 8.611], [0.783, 10.255, 5.944], [3.46, 0.611, 8.977], [5.888, 6.121, 8.511], [3.788, 6.673, 11.575], [10.328, 5.417, 7.889], [1.398, 2.364, 6.438], [1.23, 7.497, 5.864], [5.183, 7.856, 13.996], [7.815, 7.786, 19.17], [1.045, 3.868, 6.014], [2.905, 2.67, 10.416], [9.166, 0.664, 8.81], [3.33, 0.616, 7.369], [4.938, 7.411, 8.908], [6.018, 1.102, 12.225], [4.761, 0.127, 6.83], [6.252, 0.88, 14.941], [7.288, 6.873, 12.644], [5.347, 4.935, 7.489], [2.931, 10.379, 11.358], [4.253, 4.158, 8.398], [9.815, 7.252, 11.834], [7.31, 9.97, 7.046], [9.108, 5.109, 10.693], [9.758, 8.464, 10.583], [4.71, 5.647, 6.173], [8.678, 3.643, 10.159], [0.608, 2.029, 7.819], [0.932, 1.259, 5.309], [1.065, 0.86, 10.043], [3.703, 7.352, 7.851], [3.576, 5.18, 10.918], [5.804, 9.42, 7.114], [1.228, 9.66, 13.239], [8.331, 8.028, 12.547], [8.168, 1.87, 6.664], [10.444, 1.591, 9.21], [9.794, 10.191, 6.541], [5.37, 3.205, 10.58], [5.904, 3.526, 13.175], [0.913, 6.261, 10.044], [0.265, 6.257, 5.42], [1.03, 7.616, 7.493], [5.348, 8.243, 6.046], [2.071, 10.156, 6.963], [5.714, 8.797, 8.618], [7.937, 3.423, 7.037], [10.06, 2.823, 10.147], [8.584, 0.428, 7.288], [2.636, 1.054, 10.269], [4.006, 3.841, 10.036], [10.462, 5.768, 11.299], [6.418, 3.913, 6.861], [10.377, 4.962, 6.327], [2.784, 7.264, 5.436], [4.613, 7.475, 10.457], [8.746, 8.881, 13.818], [8.405, 9.048, 11.226], [2.841, 4.086, 14.719], [0.256, 6.779, 8.658], [1.886, 9.206, 11.84], [0.705, 9.067, 10.715], [2.973, 2.084, 6.74], [9.553, 7.778, 9.148], [0.846, 8.879, 5.093], [0.8, 5.013, 12.378], [8.918, 4.305, 6.082], [5.542, 0.309, 13.588], [4.05, 0.77, 23.038], [10.669, 7.767, 21.575], [6.536, 2.518, 21.275], [8.825, 5.968, 19.066], [6.533, 6.017, 21.282], [4.934, 6.136, 17.489], [2.33, 6.065, 17.349], [7.855, 4.19, 19.267], [7.972, 0.674, 18.896], [9.086, 6.551, 15.262], [1.284, 9.516, 21.282], [5.617, 4.404, 15.722], [1.282, 6.018, 21.288], [9.519, 8.546, 15.623], [10.597, 2.55, 17.528], [2.756, 2.518, 22.667], [1.186, 7.792, 17.838], [9.298, 4.266, 23.043], [9.259, 2.523, 21.079], [5.187, 7.752, 19.422], [10.424, 0.761, 19.438], [4.012, 2.525, 21.083], [7.479, 5.909, 17.455], [10.669, 4.268, 21.572], [3.919, 2.435, 19.038], [0.92, 7.962, 15.797], [0.911, 4.471, 17.674], [9.009, 2.482, 18.914], [6.534, 9.517, 21.28], [10.428, 7.913, 19.501], [10.375, 4.288, 19.422], [4.01, 9.516, 21.086], [4.047, 4.267, 23.041], [9.256, 6.017, 21.086], [2.755, 6.016, 22.672], [3.879, 9.508, 18.941], [3.757, 8.089, 14.744], [9.015, 9.468, 19.018], [2.755, 9.516, 22.67], [1.145, 0.75, 17.669], [9.298, 0.77, 23.033], [9.296, 7.767, 23.045], [8.004, 9.516, 22.668], [9.121, 4.442, 14.208], [10.672, 0.768, 21.566], [6.857, 4.266, 23.093], [4.007, 6.017, 21.085], [8.006, 2.518, 22.663], [4.046, 7.767, 23.04], [5.422, 0.768, 21.568], [6.859, 0.769, 23.093], [1.607, 4.266, 23.099], [3.7, 5.977, 19.005], [8.004, 6.016, 22.67], [5.182, 9.348, 17.406], [6.39, 4.188, 17.658], [1.609, 0.768, 23.093], [1.606, 7.77, 23.102], [6.856, 7.768, 23.095], [2.321, 1.401, 16.128], [2.619, 0.923, 18.993], [5.13, 0.722, 19.424], [5.418, 4.267, 21.568], [9.258, 9.514, 21.085], [5.139, 4.248, 19.384], [2.692, 7.741, 19.233], [1.284, 2.519, 21.28], [5.419, 7.765, 21.569], [4.984, 2.444, 17.336], [6.395, 7.676, 17.65], [10.295, 6.178, 17.754], [2.642, 4.027, 18.716], [3.97, 0.588, 13.936], [5.767, 9.198, 13.317], [4.678, 6.591, 12.971], [4.318, 2.543, 15.145], [10.515, 10.422, 15.098], [0.312, 4.806, 15.719], [3.758, 5.906, 15.56], [9.665, 5.328, 15.118], [2.401, 9.479, 17.443], [7.699, 2.695, 17.29], [10.746, 1.471, 13.158], [10.346, 9.535, 17.49], [2.453, 9.783, 15.108], [10.774, 0.376, 13.85], [7.03, 5.218, 14.128], [7.905, 9.015, 16.915], [0.819, 3.535, 13.914], [6.018, 7.1, 15.155], [2.562, 7.702, 11.929], [6.551, 0.677, 17.175]]}, "run_times": ["melt and quench of 2 cells with the learned potential PET-MAD, 64 runs (164 atoms): 2,567 to 9,556 s each on 4 vCPUs (AMD EPYC, Intel Xeon).", "r²SCAN relaxation in VASP, 128 runs (164 atoms): 756 to 5,720 s each on 16 vCPUs (AMD EPYC, Intel Xeon).", "HSE06 single point in VASP, 4 runs (164 atoms): 1,456 to 2,248 s each on 16 vCPUs (AMD EPYC, Intel Xeon)."]}